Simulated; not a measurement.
{"formula": "Mg5WRh6", "space_group": "Immm", "property": "electric field gradients and quadrupole couplings", "method": {"name": "r²SCAN", "program": "dft", "known_error": "In our tests on 74 crystals, 83 quadrupole couplings of various elements lay typically 10% from the measured ones, and within 25% four times in five, though small ones can be far off."}, "notes": ["The gradients are for atoms at rest. Vzz is the tensor's principal value of largest size. A coupling is the size of eQVzz/h, for the isotope's tabulated quadrupole moment Q (Stone, IAEA, INDC(NDS)-0833, 2021). A site's number counts its element's sites in the structure's order.", "Spin–orbit coupling is left out, which can move the gradients at and beside W. In our tests it moved some heavy elements' by next to nothing, and Bi's in Bi₂Se₃ by over half.", "We haven't compared a gradient at W with measurement, so the known error doesn't cover it."], "caution": "Some of these results are doubtful; see the notes after them.", "values": {"sites": {"Mg1": {"Vzz_1e21_V_per_m2": 0.6, "asymmetry": 0.91, "Vzz_axis": "along a", "isotope": "25Mg", "quadrupole_coupling_size_MHz": 2.88, "highest_NQR_line_MHz": 0.772}, "Mg2": {"Vzz_1e21_V_per_m2": -0.28, "asymmetry": 0.78, "Vzz_axis": "along a", "isotope": "25Mg", "quadrupole_coupling_size_MHz": 1.37, "highest_NQR_line_MHz": 0.375}, "Mg3": {"Vzz_1e21_V_per_m2": -0.05, "asymmetry": 0.57, "Vzz_axis": "along a", "isotope": "25Mg", "quadrupole_coupling_size_MHz": 0.263, "highest_NQR_line_MHz": 0.075}, "W": {"Vzz_1e21_V_per_m2": 1.73, "asymmetry": 0.18}, "Rh1": {"Vzz_1e21_V_per_m2": -4.76, "asymmetry": 0.46}, "Rh2": {"Vzz_1e21_V_per_m2": 5.82, "asymmetry": 0.13}}}, "structure": {"cell": {"a": 4.375, "b": 6.196, "c": 13.064}, "sites": [["Mg", "2a", 0, 0, 0], ["Mg", "4i", 0, 0, 0.3283], ["Mg", "4j", 0.5, 0, 0.1665], ["W", "2d", 0.5, 0, 0.5], ["Rh", "4h", 0, 0.2375, 0.5], ["Rh", "8l", 0, 0.2575, 0.1604]], "relaxed_in": "r²SCAN", "starting_structure": "a guess, made by putting other elements into another crystal's structure, and relaxing or resizing it with learned potentials"}, "ground_state": {"method": "r²SCAN", "program": "dft", "energy_above_hull_meV_per_atom": 0, "magnetic_order": "none"}, "notes_on_the_results": {"notes": ["At Mg3, a coarser mesh of k-points changes the gradient by 17%.", "At W, Rh1 and Rh2, a coarser mesh of k-points may change the gradient by up to a quarter, or by 0.04 × 10²¹ V/m² where it is small.", "Where the asymmetry is near 1, Vzz's sign and axis say little."]}, "run_times": {"this_property": ["r²SCAN single point with electric field gradients (12 atoms, 1,125 k-points): 19 s on 16 vCPUs (AMD EPYC).", "r²SCAN single point with electric field gradients (12 atoms, 480 k-points): 22 s on 4 vCPUs (AMD EPYC).", "Together these used 6.5 vCPU-minutes."]}}